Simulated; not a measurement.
{"formula": "K2Ba(NO2)4", "space_group": "C2/m", "property": "spin–orbit splittings at the band edges", "method": {"name": "r²SCAN with spin–orbit coupling", "program": "dft", "known_error": "In our tests on 11 semiconductors with no atom heavier than tellurium, r²SCAN's split-off energies were typically 5% under the measured ones (in Carrier and Wei, arXiv:cond-mat/0403409), while its gaps are usually too narrow, and its spin splittings have had only one test against measurement (Sakano et al., arXiv:1205.3005)."}, "notes": ["The bands, and so the gap, were made self-consistent with spin–orbit coupling, with no atom moved.", "The crystal has an inversion, which with time reversal keeps every level twofold, so no band's spins are split.", "Coordinates of k are in the reciprocal axes of the conventional cell.", "The remaining notes are on the crystal's structure and ground state.", "The gap in r²SCAN is typically 20 to 30% too narrow, by our tests."], "structure": {"cell": {"a": 13.04, "b": 12.375, "c": 13.016, "beta": 119.98}, "sites": [["K", "8j", 0.1588, 0.2495, 0.3351], ["K", "8j", 0.1757, 0.2482, 0.8347], ["Ba", "2a", 0, 0, 0], ["Ba", "2b", 0, 0.5, 0], ["Ba", "2c", 0, 0, 0.5], ["Ba", "2d", 0, 0.5, 0.5], ["N", "4g", 0, 0.2686, 0], ["N", "4h", 0, 0.2686, 0.5], ["N", "4i", 0.0079, 0, 0.7665], ["N", "4i", 0.2301, 0, 0.4954], ["N", "4i", 0.2332, 0, 0.0023], ["N", "4i", 0.2431, 0, 0.7298], ["N", "4i", 0.26, 0, 0.2653], ["N", "4i", 0.4896, 0, 0.231], ["O", "8j", 0.0078, 0.0856, 0.7144], ["O", "8j", 0.013, 0.4144, 0.7184], ["O", "8j", 0.0384, 0.2147, 0.9446], ["O", "8j", 0.0939, 0.2147, 0.5539], ["O", "8j", 0.2039, 0.4144, 0.2196], ["O", "8j", 0.208, 0.0856, 0.2133], ["O", "8j", 0.2148, 0.4144, 0.9973], ["O", "8j", 0.2182, 0.4144, 0.5047]], "relaxed_in": "r²SCAN", "starting_structure": "a calculated one from the Materials Project"}, "values": {"r²SCAN_gap_without_the_coupling_eV": 2.64, "r²SCAN_gap_with_the_coupling_eV": 2.64, "valence_top_at": "Γ", "conduction_bottom_at": "zone-boundary point k = (0, 1, 0)", "valence_spin_splitting_meV": 0, "valence_spin_splitting_coefficient_α_eV_Å": 0, "conduction_spin_splitting_meV": 0, "conduction_spin_splitting_coefficient_α_eV_Å": 0}, "ground_state": {"method": "r²SCAN", "program": "dft", "energy_above_hull_meV_per_atom": 69, "magnetic_order": "none"}, "notes_on_the_results": {"notes": ["Without the coupling, neither edge is a threefold level that lies clear of the other bands, so no split-off energy is given."]}, "run_times": {"this_property": ["r²SCAN+SOC single point with band energies (60 atoms, 12 k-points, with a search for the band edges over many further k-points): 3.6 min on 16 vCPUs (Intel Xeon)."]}}